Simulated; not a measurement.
{"formula": "TaVWMo", "space_group": "F-43m", "property": "relaxed structure and formation energy", "method": {"name": "r²SCAN", "program": "dft", "known_error": "On alloys and other crystals with few anions or none in our tests, it missed measured formation enthalpies by 0.05 eV per atom and volumes by 1.5% on average. Its competing phases and elements may have used any of our builds. Put on one zero, their energies agreed within 0.13 meV per atom in nine of ten, but about one magnetic run in fifty ended in another state."}, "notes": ["A learned potential took the relaxation's first steps, and DFT finished it. No distortion of lower symmetry was looked for, except any that an order of spins or orbitals brings, so the crystal may be unstable against one.", "The values with spin–orbit coupling rest on a further run, with no atom moved. All the others leave it out.", "The hull is built from a list of measured and predicted phases of these elements, in the same method. Most of those were relaxed by a learned potential and then loosely by DFT, which in a few left the potential's cell as it was.", "In our tests the cohesive energies of 22 transition metals missed by 0.4 eV per atom on average, and a compound carries its elements' errors in proportion.", "The states at the Fermi level are averaged over about 0.1 eV.", "The formation energy is relative to bcc Ta, bcc V, bcc W and bcc Mo.", "Our list of phases has no other structure of this formula, so none was compared."], "structure": {"cell": {"a": 6.294}, "sites": [["Ta", "4a", 0, 0, 0], ["V", "4c", 0.25, 0.25, 0.25], ["W", "4b", 0.5, 0.5, 0.5], ["Mo", "4d", 0.75, 0.75, 0.75]], "relaxed_in": "r²SCAN", "before_relaxation": {"source": "a calculated one from the Alexandria database", "space_group": "F-43m", "cell": {"a": 6.328}, "sites": [["Ta", "4a", 0, 0, 0], ["V", "4c", 0.25, 0.25, 0.25], ["W", "4b", 0.5, 0.5, 0.5], ["Mo", "4d", 0.75, 0.75, 0.75]]}}, "values": {"formation_energy_eV_per_atom": -0.091, "energy_above_hull_meV_per_atom": 67, "cohesive_energy_eV_per_atom": 6.65, "band_gap_eV": 0.0, "states_at_fermi_level_per_eV_per_atom": 0.85, "unenhanced_sommerfeld_coefficient_mJ_per_K2_per_mol_of_atoms": 2.01, "density_g_per_cm3": 13.63, "volume_Å3_per_atom": 15.58, "magnetic_order": "none", "formation_energy_with_spin_orbit_eV_per_atom": -0.091, "band_gap_with_spin_orbit_eV": 0.0, "states_at_fermi_level_with_spin_orbit_per_eV_per_atom": 0.86, "dimensions_of_bonding": 3, "is_polar": false, "nearest_neighbours_Å": {"Ta–Mo": 2.73, "Ta–V": 2.73, "V–W": 2.73}, "neighbours": {"Ta": "4 Mo at 2.73 Å, 4 V at 2.73 Å and 6 W at 3.15 Å", "V": "4 Ta at 2.73 Å, 4 W at 2.73 Å and 6 Mo at 3.15 Å", "W": "4 V at 2.73 Å, 4 Mo at 2.73 Å and 6 Ta at 3.15 Å", "Mo": "4 Ta at 2.73 Å, 4 W at 2.73 Å and 6 V at 3.15 Å"}, "lowest_mixture_of_other_formulas": [{"formula": "Ta3W2Mo3", "space_group": "Immm", "share_of_atoms": 0.42, "formation_energy_eV_per_atom": -0.181, "structure_is_by_analogy": true}, {"formula": "Ta2V3W", "space_group": "R-3m", "share_of_atoms": 0.278, "formation_energy_eV_per_atom": -0.171, "structure_is_from": "Alexandria"}, {"formula": "V2Mo3", "space_group": "R-3m", "share_of_atoms": 0.154, "formation_energy_eV_per_atom": -0.137, "structure_is_from": "Alexandria"}, {"formula": "VW2", "space_group": "I4/mmm", "share_of_atoms": 0.148, "formation_energy_eV_per_atom": -0.096, "structure_is_from": "OQMD"}], "energy_above_that_mixture_meV_per_atom": 67}, "notes_on_the_results": {"notes": ["No lower state came from starting with parallel or opposed spins."]}, "run_times": {"relaxation_and_ground_state": ["The learned potential PET-OMat, first guess at the structure, which DFT may not use (4 atoms): 8 s on 4 vCPUs (AMD EPYC).", "r²SCAN single point, 14 runs: from 5 s (4 atoms, 5×5×5 k-mesh, spin-polarised) to 19 s (8 atoms, 256 k-points, spin-polarised, light settings) on 4 vCPUs (AMD EPYC), summing to 1.9 min.", "r²SCAN relaxation, 2 runs (4 atoms, 4 steps): 9 s (9×9×9 k-mesh) and 12 s (15×15×15 k-mesh) on 4 vCPUs (AMD EPYC).", "r²SCAN single point with band energies (4 atoms, 9×9×9 k-mesh, bands at 132 k-points): 9 s on 4 vCPUs (AMD EPYC).", "r²SCAN single point with density of states (4 atoms, 13×13×13 k-mesh): 8 s on 4 vCPUs (AMD EPYC).", "r²SCAN+SOC single point with density of states (4 atoms, 13×13×13 k-mesh): 14 s on 16 vCPUs (AMD EPYC).", "Together these used 14 vCPU-minutes."]}}